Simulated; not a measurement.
{"material": "amorphous Ta₀.₆Ga₀.₄O₂.₁ on GaN", "family": "amorphous insulators on GaN and silicon carbide", "design": {"channel": "GaN", "host": "Ta", "guest": "Ga", "share": 0.4, "nitrogen": 0}, "what": "one periodic stack of amorphous Ta₀.₆Ga₀.₄O₂.₁ and GaN(0001), with two interfaces", "formula": "Ga134Ta22H18N120O85", "method": "Quenched from the melt with the learned potential PET-MAD, and partly relaxed in r²SCAN with the channel's inner planes held. The barriers use this stack's line-up, HSE06 edges for the channel, and dielectric-dependent PBE0 edges for the vibrating glass. The channel is two mirrored halves, whose backs are capped with hydrogen and face each other across a gap.", "check_against_measurements": {"summary": "Barriers for holes were compared with 18 photoemission values from three groups, mostly of simple oxides on GaN. A change of insulator within one group's values was 0.63 eV off, against 1.03 eV for predicting no change, but among the metal oxides alone it was hardly better than predicting no change. Barriers for electrons failed the same check (1.6 eV off, no better than no change), and oxynitrides, the interface's own dipole and the other properties are unchecked.", "properties": {"barrier for holes": {"bar": "missed, with an error in a change of 0.63 eV, where 0.5 was allowed and predicting no change gives 1.03", "least_change_taken_as_resolved": "0.65 eV"}}, "failed": {"barrier for electrons": "an error in a change of 1.63 eV, against a bar of 0.50 and 1.60 for predicting no change"}}, "known_limit": "Against 12 measured cases on GaN and SiC, ten of this method's conduction edges were within about 0.8 eV, as often high as low. MgO's was about 3 eV too low, and that of an oxide of Al and Ti 1.5 eV too high. So a change in the barrier for electrons between insulators was no better than predicting none.", "caveats": ["By our own rule, a cell is partly crystallised if its cations' strongest Bragg peak is over half a perfect crystal's. Glassy ones have 0.15 to 0.4 of it, and some lie between.", "The hybrid's gaps of these glasses can miss those of real films by about 2 eV either way. Silica's is 9.9 eV against a measured 8.9 (Afanas'ev and Stesmans, 2000), and MgO's barriers on GaN are 2.3 eV for holes and 0.1 for electrons, against a measured 1.2 and 2.8 (Supardan and colleagues, 2019)."], "against_photoemission": "This very pair wasn't compared. In the check's Ta₂O₅ on GaN, the insulator's conduction edge over the channel's valence edge is 0.78 eV above one group's measured value, and the barrier for holes is 0.44 eV above one group's measured value. This design may miss by another amount.", "quench_ps": 13.8, "partly_crystallised": false, "strongest_bragg_peak_of_the_cations": 0.283, "barriers_ev": {"electrons": 1.144, "holes": 1.757}, "r2scan_gap_at_one_k_point_ev": 2.325, "largest_force_left_ev_angstrom": 0.125, "structure_from_learned_potential": {"lattice_angstrom": [[9.567, 5.524, 0.0], [-9.567, 5.524, 0.0], [0.0, 0.0, 47.427]], "sites_fractional": [["Ga", 0.9939, 0.5004, 0.5912], ["Ga", 0.1622, 0.8315, 0.5901], ["Ga", 0.9984, 0.002, 0.5916], ["Ga", 0.1649, 0.3327, 0.5908], ["Ga", 0.326, 0.665, 0.591], ["Ga", 0.3279, 0.1639, 0.59], ["Ga", 0.4933, 0.4972, 0.5891], ["Ga", 0.6641, 0.8376, 0.5929], ["Ga", 0.4939, 0.0006, 0.5908], ["Ga", 0.6634, 0.3382, 0.5942], ["Ga", 0.8248, 0.6709, 0.5935], ["Ga", 0.8302, 0.1694, 0.5927], ["N", 0.1602, 0.6648, 0.577], ["N", 0.3288, 0.9979, 0.5769], ["N", 0.1638, 0.1659, 0.5767], ["N", 0.3285, 0.5008, 0.5773], ["N", 0.4963, 0.8333, 0.579], ["N", 0.497, 0.3299, 0.5776], ["N", 0.6597, 0.6694, 0.5783], ["N", 0.8301, 0.0013, 0.5787], ["N", 0.6617, 0.1705, 0.5789], ["N", 0.8271, 0.5043, 0.5792], ["N", 0.9942, 0.832, 0.5788], ["N", 0.997, 0.3345, 0.5786], ["Ga", 0.1657, 0.6661, 0.5365], ["Ga", 0.3331, 0.9998, 0.5363], ["Ga", 0.1664, 0.1664, 0.5364], ["Ga", 0.3324, 0.4999, 0.5365], ["Ga", 0.4999, 0.8332, 0.5373], ["Ga", 0.5004, 0.3322, 0.5368], ["Ga", 0.6664, 0.6677, 0.5371], ["Ga", 0.8328, 0.0002, 0.5374], ["Ga", 0.6662, 0.1679, 0.5376], ["Ga", 0.832, 0.5006, 0.5376], ["Ga", 0.9989, 0.8329, 0.5373], ["Ga", 0.9995, 0.3333, 0.5372], ["N", 0.0, 0.5, 0.5233], ["N", 0.1667, 0.8333, 0.5233], ["N", 0.0, 0.0, 0.5233], ["N", 0.1667, 0.3333, 0.5233], ["N", 0.3333, 0.6667, 0.5233], ["N", 0.3333, 0.1667, 0.5233], ["N", 0.5, 0.5, 0.5233], ["N", 0.6667, 0.8333, 0.5233], ["N", 0.5, 0.0, 0.5233], ["N", 0.6667, 0.3333, 0.5233], ["N", 0.8333, 0.6667, 0.5233], ["N", 0.8333, 0.1667, 0.5233], ["Ga", 0.0, 0.5, 0.4821], ["Ga", 0.1667, 0.8333, 0.4821], ["Ga", 0.0, 0.0, 0.4821], ["Ga", 0.1667, 0.3333, 0.4821], ["Ga", 0.3333, 0.6667, 0.4821], ["Ga", 0.3333, 0.1667, 0.4821], ["Ga", 0.5, 0.5, 0.4821], ["Ga", 0.6667, 0.8333, 0.4821], ["Ga", 0.5, 0.0, 0.4821], ["Ga", 0.6667, 0.3333, 0.4821], ["Ga", 0.8333, 0.6667, 0.4821], ["Ga", 0.8333, 0.1667, 0.4821], ["N", 0.1667, 0.6667, 0.4686], ["N", 0.3333, 1.0, 0.4686], ["N", 0.1667, 0.1667, 0.4686], ["N", 0.3333, 0.5, 0.4686], ["N", 0.5, 0.8333, 0.4686], ["N", 0.5, 0.3333, 0.4686], ["N", 0.6667, 0.6667, 0.4686], ["N", 0.8333, 1.0, 0.4686], ["N", 0.6667, 0.1667, 0.4686], ["N", 0.8333, 0.5, 0.4686], ["N", 0.0, 0.8333, 0.4686], ["N", 1.0, 0.3333, 0.4686], ["Ga", 0.1667, 0.6667, 0.4273], ["Ga", 0.3333, 1.0, 0.4273], ["Ga", 0.1667, 0.1667, 0.4273], ["Ga", 0.3333, 0.5, 0.4273], ["Ga", 0.5, 0.8333, 0.4273], ["Ga", 0.5, 0.3333, 0.4273], ["Ga", 0.6667, 0.6667, 0.4273], ["Ga", 0.8333, 1.0, 0.4273], ["Ga", 0.6667, 0.1667, 0.4273], ["Ga", 0.8333, 0.5, 0.4273], ["Ga", 0.0, 0.8333, 0.4273], ["Ga", 1.0, 0.3333, 0.4273], ["N", 0.0, 0.5, 0.4138], ["N", 0.1667, 0.8333, 0.4138], ["N", 0.0, 0.0, 0.4138], ["N", 0.1667, 0.3333, 0.4138], ["N", 0.3333, 0.6667, 0.4138], ["N", 0.3333, 0.1667, 0.4138], ["N", 0.5, 0.5, 0.4138], ["N", 0.6667, 0.8333, 0.4138], ["N", 0.5, 0.0, 0.4138], ["N", 0.6667, 0.3333, 0.4138], ["N", 0.8333, 0.6667, 0.4138], ["N", 0.8333, 0.1667, 0.4138], ["Ga", 0.0, 0.5, 0.3725], ["Ga", 0.1667, 0.8333, 0.3725], ["Ga", 0.0, 0.0, 0.3725], ["Ga", 0.1667, 0.3333, 0.3725], ["Ga", 0.3333, 0.6667, 0.3725], ["Ga", 0.3333, 0.1667, 0.3725], ["Ga", 0.5, 0.5, 0.3725], ["Ga", 0.6667, 0.8333, 0.3725], ["Ga", 0.5, 0.0, 0.3725], ["Ga", 0.6667, 0.3333, 0.3725], ["Ga", 0.8333, 0.6667, 0.3725], ["Ga", 0.8333, 0.1667, 0.3725], ["N", 0.1667, 0.6667, 0.359], ["N", 0.3333, 1.0, 0.359], ["N", 0.1667, 0.1667, 0.359], ["N", 0.3333, 0.5, 0.359], ["N", 0.5, 0.8333, 0.359], ["N", 0.5, 0.3333, 0.359], ["N", 0.6667, 0.6667, 0.359], ["N", 0.8333, 1.0, 0.359], ["N", 0.6667, 0.1667, 0.359], ["N", 0.8333, 0.5, 0.359], ["N", 0.0, 0.8333, 0.359], ["N", 1.0, 0.3333, 0.359], ["H", 0.3333, 1.0, 0.3375], ["H", 0.1667, 0.1667, 0.3375], ["H", 0.3333, 0.5, 0.3375], ["H", 0.5, 0.8333, 0.3375], ["H", 0.6667, 0.6667, 0.3375], ["H", 0.6667, 0.1667, 0.3375], ["H", 0.8333, 0.5, 0.3375], ["H", 0.0, 0.8333, 0.3375], ["H", 1.0, 0.3333, 0.3375], ["Ga", 0.0032, 0.5002, 0.9996], ["Ga", 0.1655, 0.8313, 0.0002], ["Ga", 0.9979, 0.9992, 0.0004], ["Ga", 0.1677, 0.3355, 0.0013], ["Ga", 0.3327, 0.6676, 0.0005], ["Ga", 0.3319, 0.1636, 0.0011], ["Ga", 0.4997, 0.4974, 0.0001], ["Ga", 0.664, 0.8306, 0.0006], ["Ga", 0.4968, 0.9981, 0.9993], ["Ga", 0.6689, 0.3319, 0.9984], ["Ga", 0.8319, 0.6655, 0.0009], ["Ga", 0.8325, 0.1674, 0.9991], ["N", 0.1652, 0.6652, 0.0143], ["N", 0.3312, 0.9984, 0.0141], ["N", 0.1641, 0.1655, 0.0136], ["N", 0.3363, 0.5021, 0.0139], ["N", 0.4998, 0.8333, 0.0135], ["N", 0.5022, 0.3309, 0.0132], ["N", 0.6646, 0.6636, 0.0141], ["N", 0.8312, 0.0007, 0.0131], ["N", 0.6643, 0.1651, 0.0126], ["N", 0.8346, 0.499, 0.0128], ["N", 0.9986, 0.8325, 0.0134], ["N", 0.9996, 0.332, 0.0137], ["Ga", 0.1664, 0.6663, 0.0548], ["Ga", 0.3333, 0.9996, 0.0548], ["Ga", 0.1662, 0.1664, 0.0548], ["Ga", 0.3343, 0.5008, 0.0548], ["Ga", 0.4999, 0.8334, 0.0546], ["Ga", 0.501, 0.3332, 0.0544], ["Ga", 0.6662, 0.6661, 0.0549], ["Ga", 0.8331, 0.0006, 0.0544], ["Ga", 0.6662, 0.1666, 0.054], ["Ga", 0.8337, 0.4996, 0.0543], ["Ga", 0.0002, 0.8332, 0.0546], ["Ga", 0.9998, 0.3332, 0.0546], ["N", 0.0, 0.5, 0.0683], ["N", 0.1667, 0.8333, 0.0683], ["N", 0.0, 0.0, 0.0683], ["N", 0.1667, 0.3333, 0.0683], ["N", 0.3333, 0.6667, 0.0683], ["N", 0.3333, 0.1667, 0.0683], ["N", 0.5, 0.5, 0.0683], ["N", 0.6667, 0.8333, 0.0683], ["N", 0.5, 0.0, 0.0683], ["N", 0.6667, 0.3333, 0.0683], ["N", 0.8333, 0.6667, 0.0683], ["N", 0.8333, 0.1667, 0.0683], ["Ga", 0.0, 0.5, 0.1095], ["Ga", 0.1667, 0.8333, 0.1095], ["Ga", 0.0, 0.0, 0.1095], ["Ga", 0.1667, 0.3333, 0.1095], ["Ga", 0.3333, 0.6667, 0.1095], ["Ga", 0.3333, 0.1667, 0.1095], ["Ga", 0.5, 0.5, 0.1095], ["Ga", 0.6667, 0.8333, 0.1095], ["Ga", 0.5, 0.0, 0.1095], ["Ga", 0.6667, 0.3333, 0.1095], ["Ga", 0.8333, 0.6667, 0.1095], ["Ga", 0.8333, 0.1667, 0.1095], ["N", 0.1667, 0.6667, 0.123], ["N", 0.3333, 1.0, 0.123], ["N", 0.1667, 0.1667, 0.123], ["N", 0.3333, 0.5, 0.123], ["N", 0.5, 0.8333, 0.123], ["N", 0.5, 0.3333, 0.123], ["N", 0.6667, 0.6667, 0.123], ["N", 0.8333, 1.0, 0.123], ["N", 0.6667, 0.1667, 0.123], ["N", 0.8333, 0.5, 0.123], ["N", 0.0, 0.8333, 0.123], ["N", 1.0, 0.3333, 0.123], ["Ga", 0.1667, 0.6667, 0.1643], ["Ga", 0.3333, 1.0, 0.1643], ["Ga", 0.1667, 0.1667, 0.1643], ["Ga", 0.3333, 0.5, 0.1643], ["Ga", 0.5, 0.8333, 0.1643], ["Ga", 0.5, 0.3333, 0.1643], ["Ga", 0.6667, 0.6667, 0.1643], ["Ga", 0.8333, 1.0, 0.1643], ["Ga", 0.6667, 0.1667, 0.1643], ["Ga", 0.8333, 0.5, 0.1643], ["Ga", 0.0, 0.8333, 0.1643], ["Ga", 1.0, 0.3333, 0.1643], ["N", 0.0, 0.5, 0.1778], ["N", 0.1667, 0.8333, 0.1778], ["N", 0.0, 0.0, 0.1778], ["N", 0.1667, 0.3333, 0.1778], ["N", 0.3333, 0.6667, 0.1778], ["N", 0.3333, 0.1667, 0.1778], ["N", 0.5, 0.5, 0.1778], ["N", 0.6667, 0.8333, 0.1778], ["N", 0.5, 0.0, 0.1778], ["N", 0.6667, 0.3333, 0.1778], ["N", 0.8333, 0.6667, 0.1778], ["N", 0.8333, 0.1667, 0.1778], ["Ga", 0.0, 0.5, 0.219], ["Ga", 0.1667, 0.8333, 0.219], ["Ga", 0.0, 0.0, 0.219], ["Ga", 0.1667, 0.3333, 0.219], ["Ga", 0.3333, 0.6667, 0.219], ["Ga", 0.3333, 0.1667, 0.219], ["Ga", 0.5, 0.5, 0.219], ["Ga", 0.6667, 0.8333, 0.219], ["Ga", 0.5, 0.0, 0.219], ["Ga", 0.6667, 0.3333, 0.219], ["Ga", 0.8333, 0.6667, 0.219], ["Ga", 0.8333, 0.1667, 0.219], ["N", 0.1667, 0.6667, 0.2325], ["N", 0.3333, 1.0, 0.2325], ["N", 0.1667, 0.1667, 0.2325], ["N", 0.3333, 0.5, 0.2325], ["N", 0.5, 0.8333, 0.2325], ["N", 0.5, 0.3333, 0.2325], ["N", 0.6667, 0.6667, 0.2325], ["N", 0.8333, 1.0, 0.2325], ["N", 0.6667, 0.1667, 0.2325], ["N", 0.8333, 0.5, 0.2325], ["N", 0.0, 0.8333, 0.2325], ["N", 1.0, 0.3333, 0.2325], ["H", 0.3333, 1.0, 0.254], ["H", 0.1667, 0.1667, 0.254], ["H", 0.3333, 0.5, 0.254], ["H", 0.5, 0.8333, 0.254], ["H", 0.6667, 0.6667, 0.254], ["H", 0.6667, 0.1667, 0.254], ["H", 0.8333, 0.5, 0.254], ["H", 0.0, 0.8333, 0.254], ["H", 1.0, 0.3333, 0.254], ["O", 0.4535, 0.3514, 0.9107], ["Ga", 0.4847, 0.5208, 0.8976], ["O", 0.4524, 0.9449, 0.7212], ["O", 0.8403, 0.0371, 0.722], ["O", 0.1718, 0.303, 0.6284], ["O", 0.193, 0.5003, 0.7691], ["O", 0.7034, 0.3393, 0.7887], ["O", 0.7011, 0.3591, 0.9583], ["O", 0.7271, 0.8584, 0.8093], ["O", 0.2695, 0.3198, 0.8627], ["O", 0.4367, 0.7523, 0.8065], ["O", 0.4998, 0.4669, 0.961], ["Ta", 0.6016, 0.8457, 0.8892], ["Ta", 0.1821, 0.5227, 0.9355], ["O", 0.467, 0.9791, 0.9614], ["O", 0.1759, 0.8264, 0.9622], ["O", 0.7169, 0.2512, 0.8414], ["O", 0.1173, 0.6248, 0.8192], ["Ga", 0.1255, 0.7825, 0.8335], ["Ga", 0.0274, 0.8145, 0.6887], ["O", 0.1125, 0.8131, 0.7219], ["Ta", 0.9685, 0.1339, 0.7498], ["O", 0.2665, 0.6379, 0.7195], ["Ta", 0.3607, 0.2736, 0.748], ["O", 0.5622, 0.0318, 0.7889], ["O", 0.7473, 0.2151, 0.9043], ["Ta", 0.622, 0.2266, 0.7007], ["Ta", 0.3254, 0.3264, 0.8223], ["Ga", 0.597, 0.8802, 0.7896], ["O", 0.37, 0.4293, 0.7308], ["O", 0.33, 0.2908, 0.6728], ["O", 0.495, 0.246, 0.7284], ["Ga", 0.8335, 0.4639, 0.6583], ["O", 0.404, 0.3509, 0.7845], ["O", 0.4711, 0.4528, 0.6262], ["O", 0.1251, 0.4885, 0.6755], ["O", 0.8028, 0.7508, 0.8603], ["O", 0.2039, 0.3689, 0.9629], ["O", 0.9453, 0.1855, 0.8667], ["Ta", 0.2723, 0.8002, 0.7291], ["O", 0.2883, 0.9351, 0.8251], ["O", 0.1876, 0.8306, 0.6287], ["O", 0.016, 0.4852, 0.9608], ["O", 0.607, 0.8569, 0.7519], ["Ga", 0.658, 0.0284, 0.646], ["O", 0.969, 0.973, 0.9615], ["O", 0.5818, 0.5765, 0.673], ["O", 0.9807, 0.6443, 0.6717], ["O", 0.7939, 0.5057, 0.857], ["O", 0.4757, 0.8489, 0.913], ["Ga", 0.1226, 0.9016, 0.8939], ["Ga", 0.7103, 0.1946, 0.7725], ["O", 0.3124, 0.6727, 0.9619], ["Ta", 0.6816, 0.3841, 0.826], ["O", 0.1982, 0.6712, 0.9154], ["O", 0.167, 0.1798, 0.7443], ["Ga", 0.7697, 0.1694, 0.8684], ["Ta", 0.3218, 0.8537, 0.9378], ["O", 0.6636, 0.4073, 0.686], ["O", 0.9845, 0.5153, 0.6302], ["O", 0.8068, 0.1734, 0.6303], ["Ta", 0.1554, 0.64, 0.6542], ["Ta", 0.6375, 0.9486, 0.7172], ["O", 0.8318, 0.3328, 0.6847], ["Ta", 0.855, 0.6288, 0.8878], ["O", 0.3179, 0.1768, 0.9626], ["Ta", 0.1418, 0.1619, 0.6531], ["O", 0.8087, 0.6627, 0.9614], ["Ga", 0.9887, 0.3165, 0.6888], ["Ga", 0.6674, 0.4952, 0.9437], ["O", 0.2894, 0.0599, 0.7723], ["Ta", 0.3179, 0.9862, 0.6534], ["Ta", 0.3169, 0.3109, 0.9401], ["O", 0.2791, 0.7923, 0.7695], ["O", 0.6479, 0.9811, 0.8624], ["O", 0.286, 0.4733, 0.8198], ["O", 0.4943, 0.3273, 0.8347], ["O", 0.149, 0.1939, 0.9175], ["O", 0.4686, 0.1455, 0.6746], ["O", 0.9671, 0.9896, 0.7714], ["O", 0.0947, 0.0197, 0.8709], ["O", 0.0501, 0.7426, 0.8697], ["O", 0.0181, 0.1773, 0.6767], ["Ta", 0.257, 0.6087, 0.8006], ["O", 0.0241, 0.3722, 0.9159], ["O", 0.2854, 0.6438, 0.6288], ["Ta", 0.8279, 0.8326, 0.9414], ["O", 0.868, 0.8231, 0.6853], ["O", 0.3257, 0.4912, 0.9181], ["O", 0.6903, 0.1686, 0.7335], ["O", 0.623, 0.8246, 0.6898], ["O", 0.9527, 0.8027, 0.9128], ["O", 0.1648, 0.9905, 0.6733], ["Ta", 0.7173, 0.7555, 0.6613], ["Ta", 0.8118, 0.7616, 0.822], ["O", 0.0483, 0.3196, 0.726], ["O", 0.6695, 0.3781, 0.6337], ["O", 0.7221, 0.5785, 0.8106], ["O", 0.8295, 0.197, 0.961], ["O", 0.8532, 0.5037, 0.9141], ["O", 0.6765, 0.814, 0.9623], ["O", 0.5175, 0.6622, 0.8742], ["O", 0.6811, 0.6032, 0.911], ["O", 0.1707, 0.1593, 0.8142], ["O", 0.0143, 0.015, 0.6298], ["Ga", 0.2268, 0.4676, 0.7329], ["O", 0.7674, 0.9007, 0.9096], ["Ta", 0.1034, 0.1854, 0.8796], ["Ta", 0.8501, 0.329, 0.934], ["Ta", 0.5101, 0.3908, 0.6588], ["O", 0.6504, 0.0714, 0.6835], ["O", 0.3122, 0.1279, 0.6289], ["O", 0.2722, 0.8151, 0.6767], ["O", 0.0094, 0.8391, 0.8125], ["Ga", 0.3683, 0.965, 0.7909], ["O", 0.8707, 0.1822, 0.7754], ["Ga", 0.1195, 0.007, 0.7901], ["O", 0.6666, 0.8646, 0.6339], ["O", 0.4843, 0.9936, 0.6309], ["O", 0.7888, 0.6985, 0.6311], ["O", 0.2846, 0.9583, 0.911]]}, "structure_after_r2scan": {"lattice_angstrom": [[9.567, 5.524, 0.0], [-9.567, 5.524, 0.0], [0.0, 0.0, 47.427]], "sites_fractional": [["Ga", 0.9982, 0.5001, 0.5913], ["Ga", 0.1663, 0.8309, 0.5904], ["Ga", 0.002, 0.0014, 0.5921], ["Ga", 0.1682, 0.3313, 0.5912], ["Ga", 0.3303, 0.6645, 0.5908], ["Ga", 0.3319, 0.1634, 0.5898], ["Ga", 0.4968, 0.4959, 0.5894], ["Ga", 0.6677, 0.8359, 0.593], ["Ga", 0.4985, 1.0, 0.5908], ["Ga", 0.6674, 0.3374, 0.5939], ["Ga", 0.8287, 0.6697, 0.5936], ["Ga", 0.8337, 0.1685, 0.5924], ["N", 0.1642, 0.6644, 0.5771], ["N", 0.3326, 0.997, 0.577], ["N", 0.167, 0.1651, 0.5769], ["N", 0.3319, 0.4993, 0.5776], ["N", 0.5003, 0.8328, 0.5789], ["N", 0.5005, 0.3294, 0.5775], ["N", 0.6633, 0.6683, 0.5786], ["N", 0.8335, 0.9999, 0.5788], ["N", 0.6653, 0.1699, 0.5788], ["N", 0.8315, 0.5038, 0.5793], ["N", 0.9981, 0.8316, 0.5791], ["N", 0.001, 0.3341, 0.5788], ["Ga", 0.1661, 0.6662, 0.5365], ["Ga", 0.3334, 0.9996, 0.5363], ["Ga", 0.1665, 0.1663, 0.5365], ["Ga", 0.3327, 0.4997, 0.5366], ["Ga", 0.5005, 0.8332, 0.5372], ["Ga", 0.5007, 0.3322, 0.5367], ["Ga", 0.6668, 0.6677, 0.5372], ["Ga", 0.8334, 0.0001, 0.5374], ["Ga", 0.6666, 0.1679, 0.5374], ["Ga", 0.8326, 0.5007, 0.5376], ["Ga", 0.9994, 0.8329, 0.5374], ["Ga", 0.0002, 0.3333, 0.5373], ["N", 0.0, 0.5, 0.5233], ["N", 0.1667, 0.8333, 0.5233], ["N", 0.0, 0.0, 0.5233], ["N", 0.1667, 0.3333, 0.5233], ["N", 0.3333, 0.6667, 0.5233], ["N", 0.3333, 0.1667, 0.5233], ["N", 0.5, 0.5, 0.5233], ["N", 0.6667, 0.8333, 0.5233], ["N", 0.5, 0.0, 0.5233], ["N", 0.6667, 0.3333, 0.5233], ["N", 0.8333, 0.6667, 0.5233], ["N", 0.8333, 0.1667, 0.5233], ["Ga", 0.0, 0.5, 0.4821], ["Ga", 0.1667, 0.8333, 0.4821], ["Ga", 0.0, 0.0, 0.4821], ["Ga", 0.1667, 0.3333, 0.4821], ["Ga", 0.3333, 0.6667, 0.4821], ["Ga", 0.3333, 0.1667, 0.4821], ["Ga", 0.5, 0.5, 0.4821], ["Ga", 0.6667, 0.8333, 0.4821], ["Ga", 0.5, 0.0, 0.4821], ["Ga", 0.6667, 0.3333, 0.4821], ["Ga", 0.8333, 0.6667, 0.4821], ["Ga", 0.8333, 0.1667, 0.4821], ["N", 0.1667, 0.6667, 0.4686], ["N", 0.3333, 1.0, 0.4686], ["N", 0.1667, 0.1667, 0.4686], ["N", 0.3333, 0.5, 0.4686], ["N", 0.5, 0.8333, 0.4686], ["N", 0.5, 0.3333, 0.4686], ["N", 0.6667, 0.6667, 0.4686], ["N", 0.8333, 1.0, 0.4686], ["N", 0.6667, 0.1667, 0.4686], ["N", 0.8333, 0.5, 0.4686], ["N", 0.0, 0.8333, 0.4686], ["N", 1.0, 0.3333, 0.4686], ["Ga", 0.1667, 0.6667, 0.4273], ["Ga", 0.3333, 1.0, 0.4273], ["Ga", 0.1667, 0.1667, 0.4273], ["Ga", 0.3333, 0.5, 0.4273], ["Ga", 0.5, 0.8333, 0.4273], ["Ga", 0.5, 0.3333, 0.4273], ["Ga", 0.6667, 0.6667, 0.4273], ["Ga", 0.8333, 1.0, 0.4273], ["Ga", 0.6667, 0.1667, 0.4273], ["Ga", 0.8333, 0.5, 0.4273], ["Ga", 0.0, 0.8333, 0.4273], ["Ga", 1.0, 0.3333, 0.4273], ["N", 0.0, 0.5, 0.4138], ["N", 0.1667, 0.8333, 0.4138], ["N", 0.0, 0.0, 0.4138], ["N", 0.1667, 0.3333, 0.4138], ["N", 0.3333, 0.6667, 0.4138], ["N", 0.3333, 0.1667, 0.4138], ["N", 0.5, 0.5, 0.4138], ["N", 0.6667, 0.8333, 0.4138], ["N", 0.5, 0.0, 0.4138], ["N", 0.6667, 0.3333, 0.4138], ["N", 0.8333, 0.6667, 0.4138], ["N", 0.8333, 0.1667, 0.4138], ["Ga", 0.0, 0.5, 0.3725], ["Ga", 0.1667, 0.8333, 0.3725], ["Ga", 0.0, 0.0, 0.3725], ["Ga", 0.1667, 0.3333, 0.3725], ["Ga", 0.3333, 0.6667, 0.3725], ["Ga", 0.3333, 0.1667, 0.3725], ["Ga", 0.5, 0.5, 0.3725], ["Ga", 0.6667, 0.8333, 0.3725], ["Ga", 0.5, 0.0, 0.3725], ["Ga", 0.6667, 0.3333, 0.3725], ["Ga", 0.8333, 0.6667, 0.3725], ["Ga", 0.8333, 0.1667, 0.3725], ["N", 0.1667, 0.6667, 0.359], ["N", 0.3333, 1.0, 0.359], ["N", 0.1667, 0.1667, 0.359], ["N", 0.3333, 0.5, 0.359], ["N", 0.5, 0.8333, 0.359], ["N", 0.5, 0.3333, 0.359], ["N", 0.6667, 0.6667, 0.359], ["N", 0.8333, 1.0, 0.359], ["N", 0.6667, 0.1667, 0.359], ["N", 0.8333, 0.5, 0.359], ["N", 0.0, 0.8333, 0.359], ["N", 1.0, 0.3333, 0.359], ["H", 0.3333, 1.0, 0.3375], ["H", 0.1667, 0.1667, 0.3375], ["H", 0.3333, 0.5, 0.3375], ["H", 0.5, 0.8333, 0.3375], ["H", 0.6667, 0.6667, 0.3375], ["H", 0.6667, 0.1667, 0.3375], ["H", 0.8333, 0.5, 0.3375], ["H", 0.0, 0.8333, 0.3375], ["H", 1.0, 0.3333, 0.3375], ["Ga", 0.0043, 0.5021, 0.9997], ["Ga", 0.1689, 0.8338, 0.9997], ["Ga", 0.9995, 0.9991, 0.9998], ["Ga", 0.1688, 0.3363, 0.0013], ["Ga", 0.3349, 0.6696, 0.0006], ["Ga", 0.3338, 0.1661, 0.0008], ["Ga", 0.5016, 0.5005, 0.0009], ["Ga", 0.6673, 0.8327, 0.0002], ["Ga", 0.5009, 0.001, 0.9999], ["Ga", 0.6705, 0.3351, 0.9973], ["Ga", 0.8329, 0.6655, 0.0006], ["Ga", 0.8342, 0.17, 0.9992], ["N", 0.1675, 0.6674, 0.0141], ["N", 0.3342, 0.0014, 0.0138], ["N", 0.1655, 0.1666, 0.0133], ["N", 0.3365, 0.5031, 0.014], ["N", 0.5026, 0.8349, 0.0135], ["N", 0.504, 0.3328, 0.013], ["N", 0.667, 0.6661, 0.0143], ["N", 0.834, 0.0031, 0.0128], ["N", 0.667, 0.1694, 0.0126], ["N", 0.8355, 0.4995, 0.0127], ["N", 0.001, 0.8327, 0.0131], ["N", 0.0018, 0.3343, 0.0136], ["Ga", 0.1664, 0.6667, 0.0547], ["Ga", 0.3335, 1.0, 0.0547], ["Ga", 0.1662, 0.1664, 0.0546], ["Ga", 0.3341, 0.5009, 0.0549], ["Ga", 0.5005, 0.8336, 0.0546], ["Ga", 0.5014, 0.3332, 0.0543], ["Ga", 0.6666, 0.6667, 0.0549], ["Ga", 0.8334, 0.0008, 0.0542], ["Ga", 0.6666, 0.1675, 0.054], ["Ga", 0.8334, 0.4995, 0.0542], ["Ga", 0.0004, 0.8331, 0.0544], ["Ga", 0.0, 0.3335, 0.0546], ["N", 0.0, 0.5, 0.0683], ["N", 0.1667, 0.8333, 0.0683], ["N", 0.0, 0.0, 0.0683], ["N", 0.1667, 0.3333, 0.0683], ["N", 0.3333, 0.6667, 0.0683], ["N", 0.3333, 0.1667, 0.0683], ["N", 0.5, 0.5, 0.0683], ["N", 0.6667, 0.8333, 0.0683], ["N", 0.5, 0.0, 0.0683], ["N", 0.6667, 0.3333, 0.0683], ["N", 0.8333, 0.6667, 0.0683], ["N", 0.8333, 0.1667, 0.0683], ["Ga", 0.0, 0.5, 0.1095], ["Ga", 0.1667, 0.8333, 0.1095], ["Ga", 0.0, 0.0, 0.1095], ["Ga", 0.1667, 0.3333, 0.1095], ["Ga", 0.3333, 0.6667, 0.1095], ["Ga", 0.3333, 0.1667, 0.1095], ["Ga", 0.5, 0.5, 0.1095], ["Ga", 0.6667, 0.8333, 0.1095], ["Ga", 0.5, 0.0, 0.1095], ["Ga", 0.6667, 0.3333, 0.1095], ["Ga", 0.8333, 0.6667, 0.1095], ["Ga", 0.8333, 0.1667, 0.1095], ["N", 0.1667, 0.6667, 0.123], ["N", 0.3333, 1.0, 0.123], ["N", 0.1667, 0.1667, 0.123], ["N", 0.3333, 0.5, 0.123], ["N", 0.5, 0.8333, 0.123], ["N", 0.5, 0.3333, 0.123], ["N", 0.6667, 0.6667, 0.123], ["N", 0.8333, 1.0, 0.123], ["N", 0.6667, 0.1667, 0.123], ["N", 0.8333, 0.5, 0.123], ["N", 0.0, 0.8333, 0.123], ["N", 1.0, 0.3333, 0.123], ["Ga", 0.1667, 0.6667, 0.1643], ["Ga", 0.3333, 1.0, 0.1643], ["Ga", 0.1667, 0.1667, 0.1643], ["Ga", 0.3333, 0.5, 0.1643], ["Ga", 0.5, 0.8333, 0.1643], ["Ga", 0.5, 0.3333, 0.1643], ["Ga", 0.6667, 0.6667, 0.1643], ["Ga", 0.8333, 1.0, 0.1643], ["Ga", 0.6667, 0.1667, 0.1643], ["Ga", 0.8333, 0.5, 0.1643], ["Ga", 0.0, 0.8333, 0.1643], ["Ga", 1.0, 0.3333, 0.1643], ["N", 0.0, 0.5, 0.1778], ["N", 0.1667, 0.8333, 0.1778], ["N", 0.0, 0.0, 0.1778], ["N", 0.1667, 0.3333, 0.1778], ["N", 0.3333, 0.6667, 0.1778], ["N", 0.3333, 0.1667, 0.1778], ["N", 0.5, 0.5, 0.1778], ["N", 0.6667, 0.8333, 0.1778], ["N", 0.5, 0.0, 0.1778], ["N", 0.6667, 0.3333, 0.1778], ["N", 0.8333, 0.6667, 0.1778], ["N", 0.8333, 0.1667, 0.1778], ["Ga", 0.0, 0.5, 0.219], ["Ga", 0.1667, 0.8333, 0.219], ["Ga", 0.0, 0.0, 0.219], ["Ga", 0.1667, 0.3333, 0.219], ["Ga", 0.3333, 0.6667, 0.219], ["Ga", 0.3333, 0.1667, 0.219], ["Ga", 0.5, 0.5, 0.219], ["Ga", 0.6667, 0.8333, 0.219], ["Ga", 0.5, 0.0, 0.219], ["Ga", 0.6667, 0.3333, 0.219], ["Ga", 0.8333, 0.6667, 0.219], ["Ga", 0.8333, 0.1667, 0.219], ["N", 0.1667, 0.6667, 0.2325], ["N", 0.3333, 1.0, 0.2325], ["N", 0.1667, 0.1667, 0.2325], ["N", 0.3333, 0.5, 0.2325], ["N", 0.5, 0.8333, 0.2325], ["N", 0.5, 0.3333, 0.2325], ["N", 0.6667, 0.6667, 0.2325], ["N", 0.8333, 1.0, 0.2325], ["N", 0.6667, 0.1667, 0.2325], ["N", 0.8333, 0.5, 0.2325], ["N", 0.0, 0.8333, 0.2325], ["N", 1.0, 0.3333, 0.2325], ["H", 0.3333, 1.0, 0.254], ["H", 0.1667, 0.1667, 0.254], ["H", 0.3333, 0.5, 0.254], ["H", 0.5, 0.8333, 0.254], ["H", 0.6667, 0.6667, 0.254], ["H", 0.6667, 0.1667, 0.254], ["H", 0.8333, 0.5, 0.254], ["H", 0.0, 0.8333, 0.254], ["H", 1.0, 0.3333, 0.254], ["O", 0.4836, 0.3856, 0.9132], ["Ga", 0.4437, 0.5003, 0.8905], ["O", 0.4745, 0.9564, 0.72], ["O", 0.86, 0.029, 0.7264], ["O", 0.1802, 0.3018, 0.6288], ["O", 0.2291, 0.5189, 0.7698], ["O", 0.7475, 0.3638, 0.7891], ["O", 0.6988, 0.3644, 0.9569], ["O", 0.7454, 0.8726, 0.8084], ["O", 0.3205, 0.3618, 0.8644], ["O", 0.4522, 0.7924, 0.8087], ["O", 0.4973, 0.4754, 0.962], ["Ta", 0.6194, 0.8473, 0.8889], ["Ta", 0.1811, 0.5296, 0.9354], ["O", 0.4858, 0.986, 0.9617], ["O", 0.1952, 0.8383, 0.9618], ["O", 0.7456, 0.2656, 0.843], ["O", 0.1397, 0.6378, 0.819], ["Ga", 0.1263, 0.7841, 0.8334], ["Ga", 0.0407, 0.8164, 0.6888], ["O", 0.1312, 0.8185, 0.7214], ["Ta", 0.0004, 0.1463, 0.7508], ["O", 0.2909, 0.6458, 0.7192], ["Ta", 0.3697, 0.2628, 0.7459], ["O", 0.5855, 0.0546, 0.7882], ["O", 0.7568, 0.2116, 0.9041], ["Ta", 0.6396, 0.226, 0.7001], ["Ta", 0.3688, 0.3578, 0.8219], ["Ga", 0.6171, 0.9006, 0.7905], ["O", 0.3902, 0.431, 0.7316], ["O", 0.3415, 0.2882, 0.6727], ["O", 0.5114, 0.2441, 0.7273], ["Ga", 0.8454, 0.4647, 0.6583], ["O", 0.3965, 0.3461, 0.7835], ["O", 0.4805, 0.4509, 0.6266], ["O", 0.1415, 0.4921, 0.676], ["O", 0.8108, 0.76, 0.8612], ["O", 0.2019, 0.3677, 0.9623], ["O", 0.9747, 0.1929, 0.8658], ["Ta", 0.2939, 0.8085, 0.7267], ["O", 0.272, 0.9495, 0.8186], ["O", 0.1976, 0.8306, 0.629], ["O", 0.0173, 0.4934, 0.9608], ["O", 0.6123, 0.8608, 0.753], ["Ga", 0.6678, 0.0254, 0.6461], ["O", 0.9773, 0.9676, 0.9612], ["O", 0.5921, 0.574, 0.6737], ["O", 0.995, 0.6459, 0.672], ["O", 0.8355, 0.5375, 0.8532], ["O", 0.4928, 0.85, 0.9128], ["Ga", 0.1472, 0.9077, 0.8951], ["Ga", 0.7414, 0.2144, 0.7718], ["O", 0.3202, 0.6759, 0.9619], ["Ta", 0.7169, 0.4007, 0.8265], ["O", 0.2058, 0.6809, 0.9153], ["O", 0.1843, 0.1686, 0.7355], ["Ga", 0.7956, 0.1731, 0.8689], ["Ta", 0.3417, 0.8607, 0.9382], ["O", 0.6792, 0.4069, 0.6855], ["O", 0.9959, 0.5164, 0.6304], ["O", 0.8149, 0.1704, 0.6301], ["Ta", 0.1677, 0.6413, 0.6544], ["Ta", 0.6603, 0.9544, 0.7185], ["O", 0.8497, 0.3357, 0.6849], ["Ta", 0.8704, 0.6435, 0.8886], ["O", 0.321, 0.1855, 0.9622], ["Ta", 0.1512, 0.1618, 0.6538], ["O", 0.8063, 0.6574, 0.9616], ["Ga", 0.0078, 0.3224, 0.6902], ["Ga", 0.6538, 0.4942, 0.9407], ["O", 0.3178, 0.0862, 0.7727], ["Ta", 0.3298, 0.9881, 0.653], ["Ta", 0.3235, 0.3233, 0.9404], ["O", 0.3022, 0.8069, 0.7675], ["O", 0.671, 0.9858, 0.8622], ["O", 0.3345, 0.5103, 0.8203], ["O", 0.5251, 0.3405, 0.8341], ["O", 0.1822, 0.2123, 0.9112], ["O", 0.4859, 0.1471, 0.6736], ["O", 0.0324, 0.0459, 0.7785], ["O", 0.1244, 0.0214, 0.8698], ["O", 0.0722, 0.753, 0.8702], ["O", 0.0309, 0.1791, 0.6781], ["Ta", 0.285, 0.6314, 0.8009], ["O", 0.0257, 0.3795, 0.9161], ["O", 0.2965, 0.6454, 0.6288], ["Ta", 0.8324, 0.8273, 0.9411], ["O", 0.8798, 0.8211, 0.6853], ["O", 0.3208, 0.4947, 0.9175], ["O", 0.7137, 0.1747, 0.7331], ["O", 0.6418, 0.8272, 0.6915], ["O", 0.9777, 0.8094, 0.9135], ["O", 0.1777, 0.9925, 0.6734], ["Ta", 0.7269, 0.7529, 0.6619], ["Ta", 0.8147, 0.7637, 0.8227], ["O", 0.0728, 0.3299, 0.7276], ["O", 0.6789, 0.3762, 0.6335], ["O", 0.7165, 0.5833, 0.8101], ["O", 0.8327, 0.2048, 0.9613], ["O", 0.8572, 0.5011, 0.9111], ["O", 0.6866, 0.8201, 0.9621], ["O", 0.529, 0.6656, 0.8729], ["O", 0.7149, 0.6331, 0.9117], ["O", 0.2044, 0.1843, 0.8248], ["O", 0.023, 0.0147, 0.6304], ["Ga", 0.2554, 0.4787, 0.7336], ["O", 0.7844, 0.908, 0.9095], ["Ta", 0.1396, 0.1933, 0.8731], ["Ta", 0.8498, 0.3322, 0.9338], ["Ta", 0.5223, 0.3894, 0.6588], ["O", 0.6723, 0.0731, 0.6836], ["O", 0.3217, 0.1272, 0.6288], ["O", 0.2864, 0.8179, 0.677], ["O", 0.009, 0.8374, 0.8136], ["Ga", 0.3902, 0.9784, 0.7879], ["O", 0.8964, 0.1955, 0.7749], ["Ga", 0.1631, 0.0269, 0.7996], ["O", 0.6733, 0.8603, 0.6342], ["O", 0.4936, 0.9917, 0.6309], ["O", 0.796, 0.6936, 0.6316], ["O", 0.3128, 0.9701, 0.911]]}, "definitions": "The barrier for holes is the channel's valence edge less the insulator's, and that for electrons is the insulator's conduction edge less the channel's. By our own rule, the glass's valence edge passes over one filled level for every 20 anions, which in oxides usually puts it 0.2 to 0.7 eV under the highest, and with nitrogen can put it further. Its conduction edge passes over up to as many empty levels that are spread over fewer than ten atoms.", "run_times": ["r²SCAN and HSE06 on the channel's crystal (4 atoms): 11 s on 16 vCPUs (Intel Xeon).", "melt, quench and vibrations of the glass with PET-MAD, 6 runs (105 atoms): 2,636 to 2,889 s each on 4 vCPUs (AMD EPYC).", "r²SCAN relaxation of the glass in the DFT code, 6 runs (105 atoms): 192 to 932 s each on 16 vCPUs (AMD EPYC, Intel Xeon).", "levels of the glass in the DFT code, once with HSE06 and twice with dielectric-dependent PBE0, 6 runs (105 atoms): 303 to 545 s each on 16 vCPUs (AMD EPYC, Intel Xeon).", "melt and quench of the insulator on the channel with PET-MAD, 10 runs (289 atoms): 1,461 to 2,188 s each on 16 vCPUs (AMD EPYC).", "r²SCAN relaxation of the stack in the DFT code, 10 runs (379 atoms): 429 to 656 s each on 16 vCPUs (AMD EPYC, Intel Xeon)."]}